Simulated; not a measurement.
{"formula": "In7SnBi5", "space_group": "Cm", "property": "relaxed structure and formation energy", "method": {"name": "r²SCAN+rVV10", "program": "dft"}, "notes": ["DFT took every step of the relaxation. No distortion of lower symmetry was looked for, except any that an order of spins or orbitals brings, so the crystal may be unstable against one.", "The values with spin–orbit coupling rest on a further run, with no atom moved. All the others leave it out.", "The hull is built from a list of measured and predicted phases of these elements, in the same method. Most of those were relaxed by a learned potential and then loosely by DFT, which in a few left the potential's cell as it was.", "Without spin–orbit coupling, which lowers free atoms of Tl, Pb, Bi and Po, the cohesive energy is too high.", "The states at the Fermi level are averaged over about 0.1 eV.", "A label such as In1 counts that element's sites, in the structure's order.", "The formation energy is relative to fcc In, grey Sn and rhombohedral Bi.", "Our list of phases has no other structure of this formula, so none was compared."], "caution": "Some of these results are doubtful; see the notes after them.", "structure": {"cell": {"a": 13.604, "b": 12.208, "c": 4.67, "beta": 96.76}, "sites": [["In", "2a", 0, 0, 0], ["In", "2a", 0.13, 0, 0.5405], ["In", "2a", 0.4145, 0, 0.8277], ["In", "4b", 0.1743, 0.2317, 0.7591], ["In", "4b", 0.2924, 0.1244, 0.2554], ["Sn", "2a", 0.7912, 0, 0.1758], ["Bi", "2a", 0.6176, 0, 0.5822], ["Bi", "4b", 0.0273, 0.2978, 0.2099], ["Bi", "4b", 0.3776, 0.3244, 0.6013]], "relaxed_in": "r²SCAN+rVV10", "before_relaxation": {"source": "a calculated one from the Alexandria database", "space_group": "Cm", "cell": {"a": 13.323, "b": 12.733, "c": 4.996, "beta": 111.44}, "sites": [["In", "2a", 0, 0, 0], ["In", "2a", 0.1636, 0, 0.6641], ["In", "2a", 0.4235, 0, 0.9197], ["In", "4b", 0.2868, 0.29, 0.7836], ["In", "4b", 0.2905, 0.1268, 0.2893], ["Sn", "2a", 0.7931, 0, 0.2806], ["Bi", "2a", 0.618, 0, 0.6065], ["Bi", "4b", 0.0929, 0.3081, 0.0871], ["Bi", "4b", 0.4746, 0.314, 0.4686]]}}, "values": {"formation_energy_eV_per_atom": 0.06, "energy_above_hull_meV_per_atom": 91, "cohesive_energy_eV_per_atom": 2.61, "band_gap_eV": 0.0, "states_at_fermi_level_per_eV_per_atom": 0.44, "unenhanced_sommerfeld_coefficient_mJ_per_K2_per_mol_of_atoms": 1.04, "density_g_per_cm3": 8.48, "volume_Å3_per_atom": 29.62, "magnetic_order": "none", "formation_energy_with_spin_orbit_eV_per_atom": 0.058, "band_gap_with_spin_orbit_eV": 0.0, "states_at_fermi_level_with_spin_orbit_per_eV_per_atom": 0.45, "dimensions_of_bonding": 3, "is_polar": true, "nearest_neighbours_Å": {"In–In": 2.91, "In–Sn": 3.05, "Sn–Bi": 3.06, "In–Bi": 3.08}, "neighbours": {"In1": "2 In at 2.91 and 2.94 Å, 1 Sn at 3.05 Å and 4 Bi (2 at 3.18 and 2 at 3.77 Å)", "In2": "6 In at 2.91 to 3.11 Å", "In3": "3 Bi (1 at 3.11 and 2 at 3.32 Å) and 4 In (2 at 3.14 and 2 at 3.34 Å)", "In4": "3 In (1 at 2.97, 1 at 3.04 and 1 at 3.27 Å) and 4 Bi (2 at 3.16, 1 at 3.17 and 1 at 3.44 Å)", "In5": "6 In at 2.97 to 3.34 Å and 2 Bi at 3.08 and 3.36 Å", "Sn": "1 In at 3.05 Å and 6 Bi at 3.06 to 3.73 Å", "Bi1": "3 In (1 at 3.11 and 2 at 3.44 Å), 2 Bi at 3.18 Å and 2 Sn at 3.20 and 3.42 Å", "Bi2": "5 In (4 at 3.16 to 3.36 and 1 at 3.77 Å) and 3 Bi (1 at 3.18, 1 at 3.25 and 1 at 3.62 Å)", "Bi3": "2 Sn at 3.06 and 3.73 Å, 3 In (1 at 3.08, 1 at 3.16 and 1 at 3.18 Å) and 2 Bi at 3.25 and 3.62 Å"}, "lowest_mixture_of_other_formulas": [{"formula": "InBi", "space_group": "F-43m", "share_of_atoms": 0.769, "formation_energy_eV_per_atom": -0.04, "structure_is_from": "the Materials Project"}, {"formula": "In", "share_of_atoms": 0.154}, {"formula": "Sn", "share_of_atoms": 0.077}], "energy_above_that_mixture_meV_per_atom": 91}, "notes_on_the_results": {"notes": ["The crystal's relaxation moved far from the starting structure.", "Started from a learned potential's guess instead, DFT relaxes the crystal into another form, which isn't clearly lower.", "The InBi in the mixture lies 13 meV per atom below a measured form, which is in space group P4/nmm (COD 9008957).", "No lower state came from starting with parallel or opposed spins."], "on_the_method": {"known_error": "On compounds with a large volume per atom in our tests, it missed measured formation enthalpies by 0.06 eV per atom and volumes by 1.7% on average. Its competing phases and elements may have used any of our builds. Put on one zero, their energies agreed within 0.13 meV per atom in nine of ten, but about one magnetic run in fifty ended in another state."}}, "run_times": {"relaxation_and_ground_state": ["The learned potential PET-MAD, first guess at the structure, which DFT may not use (13 atoms): 14 s on 4 vCPUs (AMD EPYC).", "r²SCAN+rVV10 single point, 2 runs (13 atoms, 24 k-points, spin-polarised): 29 to 41 s each on 4 vCPUs (Intel Xeon).", "r²SCAN+rVV10 single point, 20 runs: from 5 s (13 atoms, 90 k-points, light settings) to 53 s (13 atoms, 288 k-points) on 16 vCPUs, summing to 7.0 min.", "r²SCAN+rVV10 relaxation, 6 runs (13 atoms): from 18 s (36 k-points, 5 steps) to 2.0 min (252 k-points, 7 steps) on 16 vCPUs, summing to 7.7 min.", "r²SCAN+rVV10 single point with band energies (13 atoms, 135 k-points, bands at 185 k-points): 31 s on 16 vCPUs (AMD EPYC).", "r²SCAN+rVV10 single point with density of states (13 atoms, 54 k-points, 432-point k-mesh for the density of states): 30 s on 16 vCPUs (Intel Xeon).", "r²SCAN+rVV10+SOC single point with density of states (13 atoms, 54 k-points, 432-point k-mesh for the density of states): 3.4 min on 16 vCPUs (Intel Xeon).", "Together these used 5.2 vCPU-hours."]}}